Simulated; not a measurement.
{"formula": "Zn2VN3", "space_group": "Cmc2_1", "property": "point defect", "of": {"defect": "Li on Zn's site"}, "method": {"name": "r²SCAN supercell at one k-point, searched from several starting structures in PBEsol, corrected for its size, and set against HSE06's band edges", "program": "VASP 6.6.1, with our DFT code for the band edges and the permittivity, and pydefect 0.10.1 for the correction", "known_error": "Twenty-four acceptors' levels were 0.26 eV from measured ones on average, and mostly too deep; formation energies were 0.5 eV off for Schottky and Frenkel pairs, nearly all in halides, and a like calculation of neutral oxygen vacancies was 0.8 eV off."}, "notes": ["Charges from +1 to −1 were calculated, in a supercell of 72 atoms whose images lie 9.5 Å apart. There, at one mean-value k-point, away from Γ, VASP relaxed nine defect structures with PBEsol, and then, with r²SCAN, the best at each charge that the defect held. A relaxation stops, often at its first step in the second functional, once it is predicted to gain under 4 meV more in the first or 8 meV in the second, and that gain is counted. One that runs out of steps may have up to 50 meV left. The size correction (after Kumagai and Oba) uses a static permittivity of 14.6 to 17.3 by axis.", "Only the nearest neighbours are listed, so longer bonds may be left out.", "The remaining notes are on the crystal's structure and ground state.", "The gap in r²SCAN is typically 20 to 30% too narrow, by our tests."], "caution": "Some of these results are doubtful; see the notes after them.", "values": {"host_band_gap_eV": 2.35, "stable_charges": [0, -1], "transition_levels": [{"charges": "0/-1", "above_valence_band_eV": 0.06, "below_conduction_band_eV": 2.29, "kind": "shallow acceptor"}], "formation_energy_with_fermi_level_at_valence_band_top_eV": {"+1": 2.85, "0": 2.21, "-1": 2.26}, "formation_energy_with_fermi_level_in_mid_gap_eV": 1.09, "growth_for_these_energies": {"chemical_potentials_from_elements_at_0_K_eV": {"Li": -1.09, "Zn": 0.0}, "in_equilibrium_with": ["elemental Zn", "solid VN from the Materials Project", "solid Li₄VN₃ (structure by analogy)"]}}, "structure": {"cell": {"a": 9.475, "b": 5.555, "c": 5.225}, "sites": [["Zn", "8b", 0.1665, 0.1642, 0], ["V", "4a", 0, 0.337, 0.4885], ["N", "4a", 0, 0.3548, 0.8453], ["N", "8b", 0.1524, 0.1803, 0.3869]], "relaxed_in": "r²SCAN", "starting_structure": "a calculated one from the Materials Project"}, "ground_state": {"method": "r²SCAN", "program": "our DFT code", "energy_above_hull_meV_per_atom": 0, "magnetic_order": "none"}, "notes_on_the_results": {"notes": ["Aligned by the mean electrostatic potential, HSE06's valence-band top lies 0.55 eV below r²SCAN's, and its conduction-band bottom 0.35 eV above r²SCAN's, whose gap is 1.44 eV with the supercell's settings. Unless it is said below, a deep level stays put while those edges move, so its depth changes by that edge's shift.", "The level (0/−1) is shallow: no deeper state of its hole was found by a search that began in PBEsol, and a hydrogen-like model with a calculated band mass of 1.1 free-electron masses binds it by roughly 0.057 eV. No positive state was found to be stable in the gap (though the crossing (+1/−1) lies only 0.29 eV inside the valence band).", "At a charge of −1, it has 4 N at 2.06 to 2.11 Å, where Zn had 4 N at 2.01 to 2.06 Å.", "At a charge of +1 it or the atoms near it can rearrange, but the best such structure that was found misses being stable by 0.64 eV where it comes nearest: it has 4 N at 2.06 to 2.22 Å, where Zn had 4 N at 2.01 to 2.06 Å, and one N atom has moved 1.2 Å off its site, and two N have formed a bond of 1.47 Å.", "By these energies the crystal can't form from N₂ at 1000 K and 1 bar (−1.03 eV for N), so the growth that needs the least of that gas is taken, whether or not it is the best.", "With the Fermi level less than 0.08 eV below the conduction-band bottom its energy is below zero, so it would form until it had pushed the Fermi level back."]}, "run_times": {"this_property": ["Our DFT code, r²SCAN single point (12 atoms, 72 k-points): 14 s on 4 vCPUs (Intel Xeon).", "Our DFT code, HSE06 single point with band energies (12 atoms, 5×5×5 k-mesh, bands at 5 k-points): 86 s on 16 vCPUs (AMD EPYC).", "Our DFT code, r²SCAN single point with band energies (12 atoms, 126 k-points, bands at 4 k-points): 11 s on 4 vCPUs (Intel Xeon 6975P-C).", "Our DFT code, r²SCAN DFPT Γ-point phonons, permittivity and Born charges with their ground state (12 atoms, 5×5×5 k-mesh, further k-points of its own for the field's response): 2.1 min on 4 vCPUs (Intel Xeon 6975P-C).", "pydefect, finite-size charge corrections, 12 runs: 2 to 3 s each on 4 vCPUs (AMD EPYC), summing to 26 s.", "Its runs, timed or not, include those on the perfect crystal, and any on an element, but not those behind its hull of competing phases."]}}